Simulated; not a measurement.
{"formula": "Ba3Fe2O5Br2", "space_group": "I2_13", "property": "refractive index and optical absorption", "method": {"name": "r²SCAN+U by independent particles, moved to HSE06's gap, without excitons, local fields, phonons or spin–orbit coupling", "program": "dft", "known_error": "We have no test on magnets, and in our tests on 54 other crystals with direct gaps over 1.2 eV, it missed the refractive index measured below the gap by 3% on average."}, "notes": ["In a magnet one shift for all transitions is crude, and those within an ion's own shell, which colour many such crystals, are missing.", "The onsets share the error of HSE06's gap. In our tests on 44 magnetic insulators of 3d metals, HSE06 missed the measured gap, mostly an edge of absorption, by 0.7 eV on average, and was usually too wide.", "The remaining notes are on the crystal's structure and ground state.", "In our tests on oxides, the gap in r²SCAN with a U missed measured ones by 0.5 eV on average, and was about as often too wide as too narrow.", "r²SCAN+U can choose the wrong magnetic order, or give one to a crystal that really has none."], "structure": {"cell": {"a": 10.095}, "sites": [["Ba", "12b", 0.4039, 0, 0.25], ["Fe", "8a", 0.095, 0.095, 0.095], ["O", "8a", 0.4896, 0.4896, 0.4896], ["O", "12b", 0.1367, 0, 0.25], ["Br", "8a", 0.3087, 0.3087, 0.3087]], "relaxed_in": "r²SCAN+U (U = 2.5 eV on Fe)", "starting_structure": "a measured one from the Crystallography Open Database"}, "values": {"refractive_index_at_long_wavelengths": 1.87, "electronic_permittivity": 3.5, "refractive_index_at_589_nm": 1.91, "abbe_number": 29, "onset_of_direct_absorption_at_1_per_μm_eV": 4.5, "onset_above_band_gap_eV": 0.02, "onset_of_direct_absorption_at_10_per_μm_eV": 4.55, "direct_absorption_at_589_nm_per_μm": 0, "efficiency_of_an_ideal_solar_cell_0.5_μm_thick_by_direct_absorption_percent": 0.0}, "ground_state": {"method": "r²SCAN+U", "program": "dft", "energy_above_hull_meV_per_atom": 0, "magnetic_order": "antiferromagnetic"}, "notes_on_the_results": {"notes": ["Every transition is moved up by 1.11 eV, which makes the least direct gap 4.48 eV, as in HSE06. That is also its band gap.", "The transition across r²SCAN+U's least direct gap is forbidden or nearly so: its Kane energy 2|p|²/m is under 0.01 eV. The first transition at that point whose mean Kane energy is 1 eV or more lies 0.96 eV higher. But absorption is strong just above that gap, so the transition across the least direct gap doesn't describe the edge.", "Up to 11 eV, the mean ε₂, smoothed, has peaks of 0.86 at 4.6 eV, 3.2 at 5.6 eV, 3.3 at 6.5 eV and 5.1 at 9.3 eV."]}, "run_times": {"this_property": ["HSE06 single point (48 atoms, 2×2×2 k-mesh, spin-polarised): 47 s on 32 vCPUs (AMD EPYC).", "r²SCAN+U single point with independent-particle optics, 2 runs (48 atoms, 54 k-points, spin-polarised): 3.5 min (1 k-point for the optics, 189 empty bands) and 51 min (293 empty bands) on 16 vCPUs (AMD EPYC).", "Together these used 15 vCPU-hours."]}}